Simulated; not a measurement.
{"formula": "NiPdCu2", "space_group": "Pmmn", "property": "magnetocrystalline anisotropy and orbital moments", "method": {"name": "r²SCAN with spin–orbit coupling, in the projected form, by second variation, summed by tetrahedra", "program": "dft", "known_error": "On 20 ferromagnetic metals in our tests, given their measured structures and orders, it had the measured easy direction for 16 and the anisotropy constant within a factor of two for 10, but another order can reverse its sign. r²SCAN has no unique form for spins that can tilt. On 60 random magnets with small cells, in the DFT code but with smearing, older PAW data and coarser k-meshes, the spin–orbit part in its multicollinear form, which we trust less, differed from the projected form's by a median of 21%, and had the other sign for 6. In the projected form, second variation came within 10% of self-consistent runs for 56 of the 58 of those that had both."}, "notes": ["The anisotropy is for 0 K, and includes the dipolar energy. We haven't tested the orbital moments against measurements.", "The remaining notes are on the crystal's structure and ground state.", "r²SCAN can give a metal moments that are too large, or that the real one lacks, and can choose the wrong order."], "caution": "The crystal's structure or ground state is in some doubt; see the notes after the results.", "values": {"anisotropy_constant_MJ_per_m3": 0.15, "anisotropy_energy_meV_per_magnetic_atom": 0.045, "easy_axis": "[0 1 −0.41]", "hard_axis": "[0 0.31 1]", "direction_is_clear_of_the_k_point_error": true, "orbital_moments_μB": {"spins along [0 1 −0.41]": {"Ni": 0.054, "Pd": 0.002}, "spins along a": {"Ni": 0.065, "Pd": 0.003}}}, "structure": {"origin_choice": 2, "cell": {"a": 4.235, "b": 5.151, "c": 4.471}, "sites": [["Ni", "2a", 0.25, 0.25, 0.1746], ["Pd", "2b", 0.25, 0.75, 0.1563], ["Cu", "4e", 0.25, 0.0019, 0.6595]], "relaxed_in": "r²SCAN", "starting_structure": "a calculated one from the Open Quantum Materials Database"}, "ground_state": {"method": "r²SCAN", "program": "dft", "energy_above_hull_meV_per_atom": 93, "magnetic_order": "antiferromagnetic", "kind_of_order_is_decided_in_this_method": false}, "notes_on_the_results": {"notes": ["In the calculated order, spins are opposed in half of the Ni–Ni pairs at 3.68 Å and in none at 4.24 Å. The real crystal's pattern can be another.", "Spin–orbit coupling is added to the collinear state by second variation. In r²SCAN the spin moments within atomic spheres are Ni ±0.70, Pd ±0.04 μB.", "The easiest direction is [0 1 −0.41]. Spins along a cost 0.045 meV per magnetic atom more, and along [0 0.31 1], the hardest, 0.201. The barrier between the first two is K = 0.147 MJ/m³, to within about 0.050 from the k-points and how they are summed. The order has less symmetry than the crystal, and these directions are for one of its domains.", "In meV per magnetic atom, the energy along a less that along [0 1 −0.41] is made of +0.078 from spin–orbit coupling in second variation with smearing, −0.031 from removing the smearing and −0.002 from the dipolar fields between the atoms (without a sample's shape). Half the change in each element's spin–orbit energy is Ni +0.096, Pd +0.001, Cu −0.023. That splits what two elements cause together equally between them, and would add up to the first part if second order were exact.", "Orbital moments are means over a site's atoms, projected on orthogonalised (Löwdin) atomic orbitals, in second variation, and positive where parallel to the atom's spin.", "The dipolar part is summed over the spin density of the run without spin–orbit coupling. It leaves out each atom's field on itself, taking an atom to be all the points that lie nearest to it.", "In its projected form, r²SCAN sees the spin density only along the direction that is being tested, so a tilt of the spins away from that direction has no exchange field.", "The finest k-mesh has 1,728 points. The directions' energies are summed on it by tetrahedra, which have no smearing but converge more slowly with the k-mesh. The density, the spin and orbital moments and the elements' shares have a Gaussian smearing of 0.1 eV. The PAW data and the cutoff, of 528 eV, are the defaults of the DFT code.", "The remaining notes are on the crystal's structure and ground state.", "The magnetic order is undecided, since the lowest states are too close to rank with confidence.", "In its magnetic order, a distortion strains the crystal by up to 0.4% and shifts atoms by up to 0.03 Å, which is averaged out in the structure that is given."]}, "run_times": {"this_property": ["r²SCAN single point (16 atoms, 216 k-points, spin-polarised): 56 s on 8 vCPUs (Intel Xeon).", "NumPy and SciPy, dipolar sum over the spin density: 5 s on 8 vCPUs (Intel Xeon).", "r²SCAN single point with force-theorem magnetic anisotropy, continued from the converged state (16 atoms, 216 k-points, 1,728-point k-mesh for the non-self-consistent bands, spin-polarised): 20 min on 8 vCPUs (Intel Xeon).", "Together these used 2.8 vCPU-hours."]}}